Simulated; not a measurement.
{"formula": "MgHgO2", "space_group": "R-3m", "property": "point defect", "of": {"defect": "O vacancy"}, "method": {"name": "r²SCAN supercell at one k-point, searched from several starting structures in PBEsol, corrected for its size, and set against HSE06's band edges", "program": "VASP 6.6.1, with our DFT code for the band edges and the permittivity, our DFT code for the search for higher spins, and pydefect 0.10.1 for the correction", "known_error": "Seven anion vacancies' levels were 0.6 eV from measured ones on average; formation energies were 0.5 eV off for Schottky and Frenkel pairs, nearly all in halides, and a like calculation of neutral oxygen vacancies was 0.8 eV off."}, "notes": ["Charges from +2 to 0 were calculated, in a supercell of 64 atoms whose images lie 9.5 Å apart. There, at one mean-value k-point, away from Γ, VASP relaxed six defect structures with PBEsol, and then, with r²SCAN, the best at each charge that the defect held. A relaxation stops, often at its first step in the second functional, once it is predicted to gain under 4 meV more in the first or 8 meV in the second, and that gain is counted. One that runs out of steps may have up to 50 meV left. The size correction (after Kumagai and Oba) uses a static permittivity of 7.3 to 9.9 by axis.", "The remaining notes are on the crystal's structure and ground state.", "The gap in r²SCAN is typically 20 to 30% too narrow, by our tests.", "With spin–orbit coupling a gap in r²SCAN is usually too narrow, so it needn't be nearer the real one than the gap without."], "caution": "Some of these results are doubtful; see the notes after them.", "values": {"host_band_gap_eV": 3.21, "stable_charges": null, "transition_levels": [{"charges": "+2/+1", "above_valence_band_eV": null, "below_conduction_band_eV": null}, {"charges": "+1/0", "above_valence_band_eV": 1.41, "below_conduction_band_eV": 1.8}], "formation_energy_with_fermi_level_at_valence_band_top_eV": {"+2": null, "+1": 0.17, "0": 1.58}, "formation_energy_with_fermi_level_in_mid_gap_eV": 1.58, "growth_for_these_energies": {"chemical_potentials_from_elements_at_0_K_eV": {"O": -0.81}, "in_equilibrium_with": ["elemental Hg", "solid MgO from the Materials Project"]}, "unpaired_electrons": {"+2": null, "+1": 1, "0": 0}, "capture_of_a_carrier": {"charge_before": 1, "captures": "electron", "zero_phonon_line_eV": 1.8, "relaxation_energy_eV": 0.42, "mean_phonon_energy_meV": 46, "huang_rhys_factor": null, "classical_barrier_to_nonradiative_capture_eV": null, "emission_peak_if_radiative_eV": 1.39, "emission_width_at_300_K_eV": 0.39}}, "structure": {"cell": {"a": 3.199, "c": 18.042}, "sites": [["Mg", "3a", 0, 0, 0], ["Hg", "3b", 0, 0, 0.5], ["O", "6c", 0, 0, 0.3905]], "relaxed_in": "r²SCAN", "starting_structure": "a calculated one, made by putting other elements into a structure from the Materials Project or the Crystallography Open Database and relaxing it with the learned potential PET-OMat"}, "ground_state": {"method": "r²SCAN", "program": "our DFT code", "energy_above_hull_meV_per_atom": 0, "magnetic_order": "none"}, "notes_on_the_results": {"notes": ["Aligned by the mean electrostatic potential, HSE06's valence-band top lies 0.79 eV below r²SCAN's, and its conduction-band bottom 0.02 eV above r²SCAN's, whose gap is 2.40 eV with the supercell's settings. These values leave out spin–orbit coupling, which narrows the ground state's gap by 0.13 eV. Unless it is said below, a deep level stays put while those edges move, so its depth changes by that edge's shift.", "At a charge of +2, its nearest Hg (at first 1.98 Å away) moves by under 0.05 Å on average, and its 3 nearest Mg (at first 2.12 Å away) move about 0.25 Å outwards. At a charge of +1, with one unpaired electron and 74% of the atoms' spin on one O and one Hg, its nearest Hg (at first 1.98 Å away) moves about 0.1 Å inwards, and its 3 nearest Mg (at first 2.12 Å away) move about 0.2 Å outwards. At a charge of 0, its nearest Hg (at first 1.98 Å away) moves about 0.3 Å inwards, and its 3 nearest Mg (at first 2.12 Å away) move about 0.15 Å outwards.", "By these energies the crystal can't form from O₂ at 1000 K and 1 bar (−1.10 eV for O), so the growth that needs the least of that gas is taken, whether or not it is the best.", "Where a closed shell's last filled and first empty orbitals lay close in energy and were at least partly localised, our DFT code relaxed it in r²SCAN both without spin and as a triplet. For the charge of +2, where they lay 0.14 eV apart, the triplet puts a hole into the valence band, and so isn't counted as a state of the defect; its total energy is 0.03 eV higher than the closed shell's. With the true, wider gap the defect might hold such a triplet, so the spin at +2 is unsure in r²SCAN. No state with opposed spins and no net moment was sought.", "At a charge of +1 the defect can capture an electron from the conduction-band bottom, which frees 1.80 eV. The atoms then move, by 3.0 amu^½ Å in mass-weighted distance, and give 0.42 eV to phonons, so the emission peaks at 1.39 eV. Of that relaxation, 0.15 eV is the correction for the cell's size, mostly for the ions' polarisation beyond it. The motion and its forces are only those within the cell. By the forces that set off that motion, the phonons' mean energy is 46 meV. That makes the band 0.33 eV wide at half its height in the cold, and 0.39 eV at 300 K. The classical barrier to capture and the Huang–Rhys factor are too sensitive to the small forces that were left on the initial structure to be given. Any error in HSE06's gap passes into these energies. Stiff modes rule the phonons' mean energy, so a Huang–Rhys factor made from it would be a lower bound. In our tests in GaN, this method's emission peaks were 0.15 to 0.9 eV too low.", "No run was made at a negative charge, since the search stops where PBEsol shows no level of the defect's own for more electrons, so such a state isn't ruled out.", "This method gives each carrier all of its band edge's move from r²SCAN to HSE06, or none of it, though a carrier may really take a part. Carriers that several atoms near the defect share are given none, which may leave the calculated state too low at a charge of +2 and +1. So the energy at a charge of +2 turns on that, and isn't settled. That leaves the list of stable charges and the level (+2/+1) unsettled.", "These numbers aren't settled, and are only for information. The charges that came out stable are +2, +1 and 0. With the Fermi level at the valence-band top, the formation energy came out at 0.14 eV at a charge of +2. Counted from the valence-band top, the runs put the level (+2/+1) at 0.03 eV.", "HSE06 often makes so wide a gap too narrow, by a few tenths of an eV or, in the widest, by over 2 eV, so levels may lie further from one edge or both than is given, and one just inside the true gap may be missed. The edges' error also passes into the formation energies of charged states, and of those with a shallow or localised carrier."]}, "run_times": {"this_property": ["Our DFT code, r²SCAN single point (4 atoms, 196 k-points): 3 s on 4 vCPUs (AMD EPYC 9R45).", "Our DFT code, HSE06 single point with band energies (4 atoms, 196 k-points, bands at 3 k-points): 15 s on 16 vCPUs (Intel Xeon).", "Our DFT code, r²SCAN single point with band energies (4 atoms, 432 k-points, bands at 4 k-points): 4 s on 4 vCPUs (Intel Xeon 6975P-C).", "Our DFT code, r²SCAN DFPT Γ-point phonons, permittivity and Born charges with their ground state (4 atoms, 338 k-points, further k-points of its own for the field's response): 25 s on 4 vCPUs (Intel Xeon 6975P-C).", "pydefect, finite-size charge corrections, 8 runs: 2 to 3 s each on 4 vCPUs, summing to 19 s.", "Our DFT code, r²SCAN relaxation of a supercell's atoms, to compare its spins, 2 runs (63 atoms, 1 k-point): 2.0 min (3 steps) and 6.3 min (spin-polarised, 4 steps) on 4 vCPUs (Intel Xeon).", "Its runs, timed or not, include those on the perfect crystal, and any on an element, but not those behind its hull of competing phases."]}}